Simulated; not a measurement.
{"property": "capture of carriers at a defect's level", "host": "monoclinic HfO₂", "formula": "HfO2", "space_group": "P2_1/c", "defect": "Ca on a site of Hf next to N on a site of O", "symbol": "Ca_Hf–N_O", "level": "(+1/0)", "lies_on": "site 2 of O's 2 kinds (3 Hf at a mean 2.08 Å in the crystal)", "series": ["Capture at the levels of Ca_Hf–N_O in monoclinic HfO₂", "Capture at the (+1/0) level of Ca_Hf in monoclinic HfO₂, alone and with a neighbouring defect", "Capture at the (+1/0) level of N_O in monoclinic HfO₂, alone and with a neighbouring defect"], "method": "Every value is calculated by DFT, and not measured, in our plane-wave PAW DFT code. Each is under its method's name: the screened hybrid HSE06; DD-r²SCAN, which is r²SCAN with a share of 1/ε∞ = 0.22 of unscreened exact exchange; the middle-range hybrid HISS; or plain r²SCAN, whose gap is too narrow. The cell has 144 sites, on r²SCAN's lattice, with one mean-value k-point and smooth cutoffs centred on 510 eV (HSE06 and HISS) and 540 eV (DD-r²SCAN and r²SCAN). Each charge's start came from a search of many sites, shapes and spins in r²SCAN and HSE06, on an earlier build. HSE06 relaxed those starts. To find two states that a downhill path joins, one charge's structure is then given the other charge and relaxed. Each method relaxed both states at those spins, and followed each along the line through the minima, with closed shells kept unpolarised. Lower electronic states were searched for at both minima's structures, and not at the other points. The points take a looser SCF tolerance than the default, which moved a test's energy by under 0.2 meV. Where the carrier leaves its orbital on the defect, the difference of the two curves is extended as a straight line. Levels have Kumagai and Oba's correction (Phys. Rev. B 89, 195205), and count from that method's own band edges. The ions beyond the cell are added, as a second vibration that a point charge displaces, to the relaxation energies, Huang–Rhys factors, light, barriers and cross-sections. Cross-sections follow Alkauskas, Yan and Van de Walle (Phys. Rev. B 90, 075202), on each method's anharmonic curves. All take HSE06's electron–phonon coupling with the bands within 26 meV of the edge, uncorrected for the cell's charge, and a point charge's Sommerfeld factor at HSE06's harmonic mean mass. That analysis is by our own code. There is no spin–orbit coupling, dispersion term, vibrational entropy or narrowing of the gap by vibrations.", "lab_check": {"result": "This kind missed most of the marks that were set before it was compared with measurements. Only its levels passed. The figures are HSE06's, mostly for Si, Ge and GaN, and no gate oxide or silicon nitride was checked.", "levels": "Passed in HSE06 and DD-r²SCAN, and missed in the other two. 55 of 57 were found, and missed by 0.13 eV on average (10% of the gap), and by up to 0.67. DD-r²SCAN's missed by 0.13, HISS's by 0.18 and r²SCAN's by 0.28. Differences within a host missed by 0.14 eV, which is 90% of their mean size, though those over 0.2 eV had the right sign in 93% of pairs. The only three in oxides (Ga₂O₃ and ZnO) were all about 0.4 eV too shallow (34 to 71% of their depth). HSE06's gaps of GaN and AlN are 8% too narrow, and the other hybrids' 5 to 16% too wide. Oxides' gaps may be further off.", "relaxation_energies": "Missed. 20 were too large by 0.17 eV on average (53% of the measured mean), as an offset and not a factor, and the other hybrids' were larger still. In GaN about 0.07 eV of that comes from how the measured ones are defined. Changes within a host were good to 28%, and those over 0.1 eV had the right sign in 96% of pairs. Ten phonon energies were 37% too low, largely as they leave out the ions beyond the cell.", "light": "Missed. All 16 energies were too low, by 0.45 eV on average (17%; DD-r²SCAN's missed by 12% and HISS's by 11%) and by up to 1.3 in ZnO, though changes over 0.2 eV within a host all had the right sign. Ten widths in GaN were within 11% on average, but their order was unreliable.", "cross_sections": "Missed badly. 30 of 44 got a value. The 16 that release under three times their relaxation energy were off by a median factor of 10, and by up to 10⁵. The other 14 were off by a median factor of about 6,000, and by up to 10¹⁰ or more, nearly all too low, as were all 7 at attractive centres.", "barriers": "Missed. The cross-sections' own had a value for only 11, which missed by 0.02 eV on average, or as much as their size. Of the 16 classical barriers on the curves, 8 were under 0.1 eV, and the rest were 0.12 to 2.3 eV. So a high barrier or a small cross-section here doesn't show that the real capture is slow."}, "known_error": "A random sample, of 69 levels of 25 defects, was repeated in HSE06 in a cell about twice as large, at one k-point. In gaps over 2 eV the levels moved by 0.3% of the gap on average, the relaxation energies by 1.5% of their mean and the barriers by 5% of theirs. In narrower gaps those were 1.3%, 7% and 27%, the last mostly in a few cases. Cross-sections typically moved under twofold, but at worst by over 10⁵ (in Ge). By the later, fuller set of those repeats, about one in nine distances between the minima, and one in seven Huang–Rhys factors, moved by 10% or more. Searching 26 crossings in all coordinates changed their barriers by about 20% of their mean, and lowered 5 by over 0.1 eV. In a small cell, VASP's HSE06 repeated 172 sums of the two relaxation energies to 0.3% of their mean in the wider gaps, and to 0.5% in the narrower. In one more it ended in another electronic state, and was 55% higher. A barrier that rests on an extended curve is rough. Searching 61 defects again, with three times the random moves, found a lower state at 7 of their 183 stable charges (4%).", "definitions": "Q is the mass-weighted distance along the straight line from the higher charge's minimum (x = 0) to the lower's (x = 1). A charge's relaxation energy is its energy at the other's structure above its own minimum. Its phonon energy is from the cell's curvature along Q about that minimum, and its Huang–Rhys factor counts the phonons in its relaxation. A barrier on the curves is the least classical energy at which the two states meet, with the carrier at its band's edge. Tunnelling or a crossing off the line can make a real activation energy far lower, and a repulsive centre's field adds to it. Marcus's is (released − λ)²/4λ, for the mean relaxation energy λ, where the two are within twofold. A capture is inverted if it releases more than the final charge's relaxation energy. Light's energies are vertical ones, between the level and that band's edge. They're given where they lie in the gap and both charges keep the carrier on the defect, and don't show that it glows. A width is at half height, for a Gaussian. It takes one vibration along the line for all those in the cell, and so is narrower than they would give wherever soft and stiff ones both take part. A cross-section is for direct capture by many phonons alone, into one final structure, and is the coefficient over √(3kT/m), with the density-of-states mass. It leaves out capture through excited or hydrogen-like states, other vibrations, Auger capture and light, so a real one can be far larger. The carrier is taken to be in its band, though many oxides trap holes by themselves. A host's atom between the sites, with an empty site beside it, has sometimes just swung aside by about 1 Å, with its bonds whole. A small v is a vacancy.", "notes_with_values_in_HSE06_unless_they_name_another_method": ["In this host HSE06 traps a hole with no defect, about 0.11 eV from its band's edge. So a defect binds one only by as much as its level is deeper than that.", "Some of these results are doubtful; see the notes after them."], "band_gap_eV": {"HSE06": 5.72, "DD-r²SCAN": 6.58, "HISS": 6.58, "r²SCAN": 4.59}, "level_above_valence_band_eV": {"HSE06": 2.06, "DD-r²SCAN": 2.53, "HISS": 2.65, "r²SCAN": 1.27}, "distance_between_the_minima_u½Å": {"HSE06": 4.61, "DD-r²SCAN": 4.5, "HISS": 4.53, "r²SCAN": 4.49}, "longest_move_of_an_atom_Å": {"HSE06": 0.46, "DD-r²SCAN": 0.44, "HISS": 0.45, "r²SCAN": 0.45}, "part_of_each_relaxation_energy_from_ions_beyond_the_cell_eV": 0.28, "states": [{"charge": 1, "net_spin_μB": 2, "structure_in_HSE06": "One Ca lies on a 7-fold site of Hf, with 6 O at 2.13 to 2.42 Å and 1 N at 2.37 Å. One N lies between the sites, with 1 O at 1.25 Å, 2 Hf at 2.30 to 2.93 Å and 1 Ca at 2.37 Å. A 3-fold site of O is empty, 2.27 Å from the Ca and 1.17 Å from the N. Those two atoms are 2.37 Å apart.", "relaxation_is_a_rough_one_from_an_extended_curve_in": "r²SCAN", "relaxation_energy_eV": {"HSE06": 1.69, "DD-r²SCAN": 1.77, "HISS": 1.87, "r²SCAN": 1.49}, "phonon_energy_meV": {"HSE06": 22, "DD-r²SCAN": 23, "HISS": 23, "r²SCAN": 21}, "Huang_Rhys_factor": {"HSE06": 68.0, "DD-r²SCAN": 69.0, "HISS": 73.0, "r²SCAN": 60.0}}, {"charge": 0, "net_spin_μB": 1, "structure_in_HSE06": "One Ca lies on a 7-fold site of Hf, with 6 O at 2.18 to 2.38 Å and 1 N at 2.43 Å. One N lies between the sites, with 1 O at 1.36 Å, 2 Hf at 2.28 to 2.40 Å and 1 Ca at 2.43 Å. A 3-fold site of O is empty, 2.18 Å from the Ca and 1.58 Å from the N. Those two atoms are 2.43 Å apart.", "relaxation_energy_eV": {"HSE06": 1.49, "DD-r²SCAN": 1.53, "HISS": 1.55, "r²SCAN": 1.41}, "phonon_energy_meV": {"HSE06": 34, "DD-r²SCAN": 34, "HISS": 34, "r²SCAN": 33}, "Huang_Rhys_factor": {"HSE06": 39.0, "DD-r²SCAN": 40.0, "HISS": 40.0, "r²SCAN": 38.0}}], "electron_capture": {"reaction": "Ca_Hf–N_O(+1) + e⁻ → Ca_Hf–N_O(0)", "centre": "attractive", "energy_released_eV": {"HSE06": 3.66, "DD-r²SCAN": 4.05, "HISS": 3.93, "r²SCAN": 3.32}, "barrier_on_the_curves_eV": {"HSE06": "not found, as the level stops moving", "DD-r²SCAN": "not found, as the level stops moving", "HISS": "not found, as the level stops moving", "r²SCAN": "not found, as the level stops moving"}, "Marcus's_barrier_eV": {"HSE06": 0.68, "DD-r²SCAN": 0.87, "HISS": 0.72, "r²SCAN": 0.6}, "emitted_light_eV": {"HSE06": 2.17, "DD-r²SCAN": 2.52, "HISS": 2.38, "r²SCAN": 1.91}, "its_width_at_0_K_eV": {"HSE06": 0.43, "DD-r²SCAN": 0.44, "HISS": 0.44, "r²SCAN": 0.43}, "absorbed_light_that_frees_the_carrier_eV": {"HSE06": 5.35, "DD-r²SCAN": 5.81, "HISS": 5.8}, "no_cross_section": "The curves give none."}, "hole_capture": {"reaction": "Ca_Hf–N_O(0) + h⁺ → Ca_Hf–N_O(+1)", "centre": "neutral", "energy_released_eV": {"HSE06": 2.06, "DD-r²SCAN": 2.53, "HISS": 2.65, "r²SCAN": 1.27}, "barrier_rests_on_an_extended_curve_in": "HSE06, DD-r²SCAN and r²SCAN", "barrier_on_the_curves_eV": {"HSE06": 0.03, "r²SCAN": 0.01}, "Marcus's_barrier_eV": {"HSE06": 0.03, "DD-r²SCAN": 0.12, "HISS": 0.13, "r²SCAN": 0.01}, "emitted_light_eV": {"HSE06": 0.37, "DD-r²SCAN": 0.77, "HISS": 0.78}, "its_width_at_0_K_eV": {"DD-r²SCAN": 0.56, "HISS": 0.59}, "absorbed_light_that_frees_the_carrier_eV": {"HSE06": 3.55, "DD-r²SCAN": 4.06, "HISS": 4.2, "r²SCAN": 2.68}, "doubts_on_the_cross_section": "With the coupling at Ca_Hf–N_O(0) instead, HSE06 gives 3e-16 cm².", "direct_multiphonon_cross_section_at_300_K_cm²": {"HSE06": 2.8e-17, "DD-r²SCAN": 2.4e-18, "HISS": 2.6e-18, "r²SCAN": 4.2e-17}, "its_range_among_the_hybrids_in_decades": 1.1, "in_HSE06": {"coupling_eV_per_u½Å": 0.0009, "coupling_taken_at": "Ca_Hf–N_O(+1)", "Sommerfeld_factor_at_300_K": 1.0, "coefficient_at_300_K_cm³_per_s": 1.8e-10, "cross_section_cm²": {"150 K": 3.3e-17, "450 K": 2.5e-17}, "its_activation_energy_near_300_K_eV": -0.01}}, "agreement_between_methods": {"the_level_lies": {"in the gap's lower half": "HSE06, DD-r²SCAN, HISS and r²SCAN"}, "the_electron's_capture_is": {"inverted": "HSE06, DD-r²SCAN, HISS and r²SCAN"}, "the_hole's_capture_is": {"inverted": "HSE06, DD-r²SCAN and HISS", "not inverted": "r²SCAN"}, "range_of_λ_among_the_hybrids_as_percent_of_its_mean": 7}, "atoms_in_HSE06": {"orbital_that_takes_the_carrier": "By Löwdin's projections at x = 0.5 and one k-point, which can make like atoms differ, it has 60% on N1 (mostly p), 16% on O1 (mostly p) and 5% on Hf3 (mostly d), and 2% on the half of the atoms that is furthest from the defect.", "bonds_and_near_distances_that_change_most_Å_from_+1_to_0": ["Hf3–N1 2.927 → 2.283", "Hf4–O1 2.359 → 2.157", "Hf3–O1 2.297 → 2.148", "O12–Hf3 2.061 → 2.194", "O1–N1 1.247 → 1.358", "Hf3–O11 2.140 → 2.239"], "columns": "atom | place at x = 0, in Å from the defect's middle | move to x = 1, in Å | moments at x = 0 and 1, in μB | Bader charges likewise", "nearest_atoms": ["Ca1 | -0.86 -1.22 0.04 | 0.06 0.08 0.02 | 0.06 0.04 | 1.58 1.58", "N1 | 0.45 0.68 0.56 | -0.20 0.19 0.37 | 1.16 0.62 | -0.09 -0.53", "O1 | 0.30 0.14 1.68 | -0.03 -0.23 0.22 | 0.48 0.19 | -0.74 -0.88", "O2 | -1.55 -2.60 -1.44 | 0.03 0.03 0.02 | 0.00 0.00 | -1.40 -1.40", "O3 | 1.13 -2.05 0.46 | 0.03 0.01 -0.04 | 0.01 0.00 | -1.36 -1.36", "O4 | -1.97 -2.63 1.36 | 0.02 0.03 0.00 | 0.00 0.00 | -1.40 -1.40", "Hf1 | 2.32 1.71 -0.29 | -0.12 -0.06 0.08 | 0.06 0.03 | 2.73 2.73", "Hf2 | -0.41 1.26 -2.63 | -0.01 0.00 -0.01 | 0.01 0.01 | 2.74 2.73", "O5 | -1.79 0.14 -1.58 | 0.00 0.01 -0.01 | 0.01 0.01 | -1.41 -1.41", "O6 | -2.33 0.20 1.23 | -0.08 0.00 -0.06 | 0.01 0.01 | -1.42 -1.41", "O7 | 1.35 2.18 -2.08 | -0.03 -0.03 0.02 | 0.00 0.00 | -1.38 -1.38", "O8 | 2.88 0.16 1.08 | -0.01 -0.03 0.03 | 0.02 0.00 | -1.39 -1.40", "O9 | 1.02 3.16 0.37 | 0.00 0.06 -0.01 | 0.06 0.03 | -1.34 -1.34", "O10 | 0.81 -0.30 -3.13 | -0.01 -0.01 0.00 | 0.00 0.00 | -1.38 -1.38", "Hf3 | -1.34 1.30 2.80 | 0.13 -0.03 -0.15 | 0.03 0.01 | 2.76 2.73", "Hf4 | 1.88 -1.50 2.27 | -0.02 0.01 -0.01 | 0.03 0.01 | 2.73 2.75", "O11 | -2.80 0.08 3.77 | 0.04 0.00 -0.05 | 0.00 0.00 | -1.41 -1.41", "O12 | -2.29 2.73 3.93 | 0.03 0.01 -0.04 | 0.00 0.00 | -1.40 -1.41"]}, "curves_in_HSE06": {"columns": "x | Q in u½Å | the cell's energy in eV above its own minimum, of Ca_Hf–N_O(+1) | of Ca_Hf–N_O(0). Brackets mark a point that the curve leaves out, as one charge's electrons are changing their state there or before it, and a dash one that wasn't obtained.", "points": ["-1.37 | -6.33 | 2.614 | 4.682", "-1.04 | -4.81 | 1.428 | 3.456", "-0.71 | -3.27 | 0.623 | 2.524", "-0.34 | -1.56 | 0.136 | 1.756", "0.00 | 0.00 | 0.000 | 1.208", "0.25 | 1.15 | 0.075 | 0.851", "0.50 | 2.30 | 0.312 | 0.481", "0.75 | 3.45 | 0.744 | 0.148", "1.00 | 4.61 | 1.404 | 0.000", "1.26 | 5.79 | (2.253) | 0.222", "1.41 | 6.50 | – | 0.634", "1.58 | 7.29 | – | 1.444", "1.74 | 8.03 | – | 2.652"]}, "host_crystal": {"primitive_cell_Å": ["5.1136 0.0000 -0.0068", "0.0000 5.1816 0.0000", "-0.8647 0.0000 5.2237"], "supercell_matrix": [[-1, 2, -1], [1, 2, 1], [2, -1, -1]], "nearest_image_Å": 12.4, "means_over_directions_in_r²SCAN": {"optical_permittivity": 4.55, "static_permittivity": 17.6, "mean_longitudinal_optical_phonon_meV": 83}, "masses_of_one_band_and_valley_in_HSE06": {"electron": {"density_of_states": 1.6, "harmonic_mean": 1.3}, "hole": {"density_of_states": 3.1, "harmonic_mean": 2.7}}}, "notes_on_the_results": {"notes_with_values_in_HSE06_unless_they_name_another_method": ["In Ca_Hf–N_O(+1), N has left its site.", "In Ca_Hf–N_O(0), N has left its site.", "When the lowest Ca_Hf–N_O(+1) was given an electron, it relaxed to a state 0.15 eV above the lowest Ca_Hf–N_O(0).", "In HSE06, DD-r²SCAN, HISS and r²SCAN the level stops moving along the line before it reaches the conduction band. An excited state, which an extended curve may follow, or other motions could still take it there, so this doesn't show that electrons are captured slowly."]}, "run_times": ["HSE06 relaxation and search for lower electronic states in our DFT code, 4 runs (144 atoms): 37 to 48 s each on one H100.", "HSE06 in our DFT code: both charges' relaxations, the points of both curves, and the searches for lower electronic states (144 atoms): 350 s on one H100.", "HSE06 relaxation of the perfect supercell, and band edges in the primitive cell, in our DFT code (144 atoms): 19 s on one H200.", "HSE06 electron–phonon couplings with the band edges in our DFT code (144 atoms): 215 s on one H100.", "DD-r²SCAN in our DFT code: both charges' relaxations, the points of both curves, and the searches for lower electronic states (144 atoms): 376 s on one H100.", "DD-r²SCAN relaxation of the perfect supercell, and band edges in the primitive cell, in our DFT code (144 atoms): 17 s on one H200.", "HISS in our DFT code: both charges' relaxations, the points of both curves, and the searches for lower electronic states (144 atoms): 350 s on one H100.", "HISS relaxation of the perfect supercell, and band edges in the primitive cell, in our DFT code (144 atoms): 49 s on one H200.", "r²SCAN in our DFT code: both charges' relaxations, the points of both curves, and the searches for lower electronic states (144 atoms): 1,758 s on 32 vCPUs (AMD EPYC 9755).", "r²SCAN relaxation of the perfect supercell, and band edges in the primitive cell, in our DFT code (144 atoms): 20 s on 32 vCPUs (AMD EPYC)."]}